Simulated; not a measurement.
{"material": "amorphous SiZrO₄ on monolayer MoTe₂", "family": "amorphous insulators on monolayer channels", "design": {"channel": "MoTe2", "host": "Zr", "guest": "Si", "share": 0.5, "nitrogen": 0}, "what": "one cell of amorphous SiZrO₄", "formula": "Zr18O72Si18", "method": "Quenched from the melt with the learned potential PET-MAD, which also gave the vibrations, and relaxed with its cell in r²SCAN (our DFT code). The gap with vibrations is from one snapshot, so its difference from the gap at rest is noisy. A gap is at Γ. It passes over one filled level for every 20 anions, and up to as many empty ones that are spread over fewer than ten atoms. The optical permittivity is from r²SCAN in VASP.", "check_against_measurements": {"summary": "This method failed its check, against 20 barriers for holes by photoemission on MoS₂ and WS₂ of one or more layers. A change of insulator was 1.31 eV off (root mean square), where 0.5 was allowed and predicting no change gives 1.28. The values were 1.0 eV off, and the worst, one each of TiO₂ and ZnO, 2.5 eV. Three changes of channel on silica were 0.95 eV off, against 0.57. Six conduction edges by internal photoemission were from 0.4 eV too low to 1.4 eV too high. These figures are from before hydrogen was tethered to the anions in the melt. The channel's gap, which the barrier for electrons subtracts, is unchecked, as are the density, the permittivity and the bonds.", "properties": {}}, "caveats": ["By our own rule, a cell is partly crystallised if its cations' strongest Bragg peak is over half a perfect crystal's. Glassy ones have 0.15 to 0.4 of it, and some lie between.", "The hybrid's gaps of these glasses can miss those of real films by about 2 eV either way. Silica's is 9.9 eV against a measured 8.9 (Afanas'ev and Stesmans, 2000)."], "quench_ps": 13.8, "partly_crystallised": false, "density_g_cm3": 3.313, "optical_permittivity_zz": 2.916, "gap_ev": {"r2scan": 4.666, "hse06": 5.785, "dielectric_dependent_pbe0": 7.476, "dielectric_dependent_pbe0_with_vibrations": 7.148}, "cations": {"Si": {"anions_around": 4.0, "median_bond_angstrom": 1.624}, "Zr": {"anions_around": 5.833, "median_bond_angstrom": 2.101}}, "largest_force_left_ev_angstrom": 0.033, "structure_from_learned_potential": {"lattice_angstrom": [[11.882, 0.0, 0.0], [0.0, 11.882, 0.0], [0.0, 0.0, 11.882]], "sites_fractional": [["O", 0.0223, 0.146, 0.8295], ["Si", 0.86, 0.1458, 0.5377], ["O", 0.0118, 0.4676, 0.8748], ["O", 0.2195, 0.9614, 0.813], ["Zr", 0.2977, 0.1696, 0.1432], ["Si", 0.8171, 0.5429, 0.3618], ["O", 0.638, 0.0878, 0.0781], ["O", 0.3209, 0.053, 0.2546], ["Si", 0.5485, 0.037, 0.7635], ["O", 0.5194, 0.8661, 0.3688], ["O", 0.8262, 0.0176, 0.2964], ["O", 0.2861, 0.7336, 0.9953], ["Zr", 0.1452, 0.0717, 0.9092], ["O", 0.0114, 0.3358, 0.0642], ["O", 0.7392, 0.1073, 0.4903], ["O", 0.9969, 0.7841, 0.1811], ["Si", 0.005, 0.7841, 0.5734], ["Si", 0.6692, 0.3904, 0.2304], ["O", 0.0508, 0.9263, 0.9654], ["O", 0.5865, 0.4021, 0.8051], ["O", 0.044, 0.4384, 0.254], ["O", 0.2432, 0.9237, 0.5581], ["O", 0.0234, 0.9902, 0.2712], ["O", 0.4257, 0.5102, 0.6833], ["O", 0.5162, 0.0452, 0.898], ["Si", 0.8923, 0.1202, 0.7881], ["Zr", 0.8833, 0.6218, 0.7624], ["O", 0.566, 0.0668, 0.2858], ["O", 0.1572, 0.5087, 0.7086], ["O", 0.5918, 0.4106, 0.3393], ["O", 0.4855, 0.6224, 0.4065], ["O", 0.4447, 0.9712, 0.7032], ["O", 0.6595, 0.8892, 0.965], ["Zr", 0.287, 0.5799, 0.624], ["Zr", 0.501, 0.3092, 0.6865], ["Zr", 0.4147, 0.9139, 0.2477], ["O", 0.8726, 0.4763, 0.4669], ["O", 0.3775, 0.5014, 0.1998], ["O", 0.7272, 0.5663, 0.81], ["O", 0.9528, 0.8444, 0.4633], ["Zr", 0.5647, 0.4827, 0.4842], ["O", 0.0198, 0.8689, 0.6788], ["Si", 0.6741, 0.8456, 0.8341], ["O", 0.6889, 0.4067, 0.5895], ["O", 0.2227, 0.5459, 0.9147], ["O", 0.6569, 0.9553, 0.7553], ["O", 0.7339, 0.8221, 0.332], ["O", 0.9615, 0.5548, 0.0661], ["Zr", 0.5652, 0.5946, 0.7609], ["Si", 0.9426, 0.0955, 0.3117], ["O", 0.4799, 0.9387, 0.0953], ["Zr", 0.615, 0.7456, 0.4552], ["Zr", 0.314, 0.8781, 0.7064], ["Si", 0.309, 0.2864, 0.8879], ["O", 0.7974, 0.7873, 0.8089], ["O", 0.8716, 0.4502, 0.6944], ["Zr", 0.8963, 0.8432, 0.3117], ["Zr", 0.3425, 0.6119, 0.3261], ["O", 0.1836, 0.2769, 0.1979], ["Si", 0.2818, 0.7385, 0.1289], ["O", 0.9234, 0.6819, 0.6132], ["O", 0.2861, 0.1678, 0.953], ["Zr", 0.6732, 0.985, 0.3955], ["Zr", 0.4592, 0.4716, 0.0644], ["O", 0.8609, 0.0064, 0.8544], ["O", 0.7887, 0.4552, 0.2586], ["O", 0.8688, 0.2796, 0.5556], ["Zr", 0.0297, 0.5997, 0.2047], ["Si", 0.5847, 0.1587, 0.1838], ["O", 0.5763, 0.7535, 0.8094], ["O", 0.1853, 0.3395, 0.8637], ["Si", 0.8256, 0.4047, 0.5717], ["O", 0.8101, 0.2274, 0.8061], ["O", 0.2436, 0.8666, 0.1553], ["O", 0.4419, 0.5871, 0.9289], ["Zr", 0.7546, 0.3842, 0.816], ["Si", 0.3179, 0.6426, 0.9003], ["O", 0.1973, 0.6479, 0.19], ["Si", 0.245, 0.8034, 0.4957], ["Si", 0.5742, 0.9881, 0.0092], ["Si", 0.0525, 0.3141, 0.1953], ["O", 0.3632, 0.2692, 0.7667], ["O", 0.3387, 0.741, 0.5782], ["O", 0.1284, 0.7343, 0.5322], ["O", 0.9564, 0.1179, 0.4439], ["Si", 0.9509, 0.4377, 0.9969], ["O", 0.2715, 0.5439, 0.4623], ["O", 0.9046, 0.6406, 0.318], ["Zr", 0.9546, 0.8667, 0.8318], ["O", 0.7051, 0.6006, 0.4098], ["O", 0.4012, 0.7319, 0.1931], ["O", 0.3794, 0.3562, 0.9793], ["O", 0.8951, 0.0886, 0.6549], ["Si", 0.1439, 0.466, 0.836], ["O", 0.9897, 0.7016, 0.8547], ["O", 0.5973, 0.633, 0.5997], ["O", 0.3126, 0.7048, 0.7797], ["O", 0.9721, 0.2105, 0.2434], ["O", 0.2819, 0.7858, 0.3679], ["O", 0.6124, 0.4431, 0.1173], ["O", 0.4636, 0.2153, 0.1525], ["Zr", 0.091, 0.9256, 0.1301], ["O", 0.6634, 0.8814, 0.5296], ["O", 0.4724, 0.3525, 0.5316], ["O", 0.1533, 0.0758, 0.0833], ["O", 0.8228, 0.4119, 0.964], ["O", 0.6793, 0.2548, 0.2134], ["O", 0.5686, 0.1577, 0.706]]}, "structure_after_r2scan": {"lattice_angstrom": [[12.154, -0.052, 0.193], [-0.052, 11.581, 0.171], [0.193, 0.171, 11.754]], "sites_fractional": [["O", 0.0135, 0.1313, 0.813], ["Si", 0.8473, 0.1451, 0.541], ["O", 0.0229, 0.4568, 0.8719], ["O", 0.2038, 0.9505, 0.8084], ["Zr", 0.294, 0.1824, 0.1277], ["Si", 0.8139, 0.5497, 0.3637], ["O", 0.6323, 0.1045, 0.0664], ["O", 0.3237, 0.0618, 0.2379], ["Si", 0.5447, 0.0174, 0.7585], ["O", 0.5176, 0.8742, 0.3661], ["O", 0.828, 0.028, 0.2919], ["O", 0.2936, 0.7107, 0.9914], ["Zr", 0.1415, 0.0786, 0.8985], ["O", 0.0238, 0.3398, 0.0693], ["O", 0.7327, 0.1226, 0.4811], ["O", 0.0014, 0.7927, 0.1817], ["Si", 0.9853, 0.8054, 0.5618], ["Si", 0.6746, 0.4025, 0.2278], ["O", 0.0501, 0.9353, 0.9709], ["O", 0.5937, 0.3912, 0.8199], ["O", 0.0461, 0.445, 0.2617], ["O", 0.2545, 0.9294, 0.5571], ["O", 0.0239, 0.9922, 0.2808], ["O", 0.4534, 0.5022, 0.6631], ["O", 0.519, 0.0382, 0.8938], ["Si", 0.8808, 0.113, 0.7916], ["Zr", 0.8815, 0.6279, 0.7616], ["O", 0.5603, 0.0827, 0.2793], ["O", 0.1744, 0.4766, 0.6996], ["O", 0.5937, 0.4213, 0.3363], ["O", 0.4795, 0.6293, 0.4222], ["O", 0.4428, 0.9415, 0.7123], ["O", 0.6681, 0.8939, 0.972], ["Zr", 0.3021, 0.5541, 0.6187], ["Zr", 0.5212, 0.3042, 0.6833], ["Zr", 0.4132, 0.916, 0.2484], ["O", 0.863, 0.4805, 0.4715], ["O", 0.3871, 0.4981, 0.2052], ["O", 0.7285, 0.5653, 0.8157], ["O", 0.9017, 0.8618, 0.472], ["Zr", 0.566, 0.4865, 0.4882], ["O", 0.0117, 0.8805, 0.6714], ["Si", 0.6818, 0.8413, 0.844], ["O", 0.6837, 0.4062, 0.5984], ["O", 0.2296, 0.5205, 0.9047], ["O", 0.6567, 0.9438, 0.7523], ["O", 0.7262, 0.833, 0.324], ["O", 0.984, 0.5643, 0.0635], ["Zr", 0.571, 0.5906, 0.7679], ["Si", 0.9431, 0.0986, 0.3189], ["O", 0.4877, 0.9388, 0.0983], ["Zr", 0.6134, 0.7549, 0.4561], ["Zr", 0.3032, 0.8634, 0.7086], ["Si", 0.3116, 0.2735, 0.8882], ["O", 0.8039, 0.7863, 0.8134], ["O", 0.8654, 0.4509, 0.7019], ["Zr", 0.8873, 0.8475, 0.3096], ["Zr", 0.3483, 0.6125, 0.3265], ["O", 0.1868, 0.281, 0.2055], ["Si", 0.2854, 0.7374, 0.1234], ["O", 0.9292, 0.6841, 0.6089], ["O", 0.3007, 0.1412, 0.9372], ["Zr", 0.669, 0.9998, 0.3862], ["Zr", 0.4634, 0.4345, 0.0778], ["O", 0.8527, 0.9979, 0.8674], ["O", 0.7919, 0.4653, 0.2571], ["O", 0.8637, 0.2796, 0.5664], ["Zr", 0.0349, 0.6096, 0.2084], ["Si", 0.5863, 0.176, 0.1759], ["O", 0.5868, 0.7431, 0.8344], ["O", 0.1823, 0.3048, 0.8598], ["Si", 0.8188, 0.4059, 0.5814], ["O", 0.8075, 0.2252, 0.8199], ["O", 0.2455, 0.8694, 0.1367], ["O", 0.4443, 0.5516, 0.932], ["Zr", 0.7563, 0.385, 0.8402], ["Si", 0.3293, 0.6152, 0.9004], ["O", 0.2021, 0.649, 0.1977], ["Si", 0.2265, 0.8147, 0.4885], ["Si", 0.5785, 0.9918, 0.0081], ["Si", 0.0592, 0.3204, 0.2023], ["O", 0.381, 0.2929, 0.7742], ["O", 0.271, 0.7242, 0.5882], ["O", 0.0957, 0.7857, 0.4798], ["O", 0.9488, 0.1148, 0.4533], ["Si", 0.9647, 0.4434, 0.0005], ["O", 0.2733, 0.5311, 0.4582], ["O", 0.9024, 0.6502, 0.32], ["Zr", 0.9621, 0.8716, 0.8347], ["O", 0.7015, 0.6062, 0.4093], ["O", 0.3996, 0.736, 0.1898], ["O", 0.3423, 0.3369, 0.0035], ["O", 0.8638, 0.0784, 0.6604], ["Si", 0.1501, 0.4403, 0.8306], ["O", 0.9924, 0.7025, 0.8498], ["O", 0.6065, 0.6472, 0.6064], ["O", 0.3415, 0.6806, 0.7767], ["O", 0.976, 0.2181, 0.2527], ["O", 0.2915, 0.7935, 0.3697], ["O", 0.6205, 0.454, 0.1119], ["O", 0.4749, 0.2497, 0.1424], ["Zr", 0.0967, 0.9366, 0.1339], ["O", 0.6522, 0.898, 0.5244], ["O", 0.485, 0.3403, 0.5272], ["O", 0.147, 0.0957, 0.0757], ["O", 0.8369, 0.4218, 0.9785], ["O", 0.6856, 0.2641, 0.2084], ["O", 0.5585, 0.1396, 0.6916]]}, "run_times": ["r²SCAN and HSE06 on the channel in our DFT code, 2 runs (3 to 12 atoms): 17 to 235 s each on 16 vCPUs (AMD EPYC, Intel Xeon).", "melt, quench and vibrations of the glass with PET-MAD, 6 runs (108 atoms): 3,154 to 3,234 s each on 4 vCPUs (AMD EPYC).", "r²SCAN relaxation of the glass in our DFT code, 6 runs (108 atoms): 109 to 678 s each on 16 vCPUs (AMD EPYC, Intel Xeon).", "levels of the glass in our DFT code, once with HSE06 and twice with dielectric-dependent PBE0, 6 runs (108 atoms): 219 to 726 s each on 16 vCPUs (AMD EPYC, Intel Xeon).", "melt and quench of the film with PET-MAD, 16 runs (156 atoms): 1,976 to 2,989 s each on 4 vCPUs (AMD EPYC).", "relaxation of the sheet on the film with PET-MAD and D3, 16 runs (192 atoms): 530 to 849 s each on 4 vCPUs (AMD EPYC).", "r²SCAN+rVV10 relaxation of the stack in our DFT code, 16 runs (192 atoms): 101 to 195 s each on 16 vCPUs (AMD EPYC, Intel Xeon)."]}